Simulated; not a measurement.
{"formula": "Ag", "space_group": "P6_3/mmc", "property": "surface energy and work function", "of": {"face": "(0 0 0 1)", "termination": "Ag, with Ag at 2.38 Å beneath it as cut"}, "method": {"name": "r²SCAN on a slab", "program": "dft", "known_error": "In our r²SCAN tests, work functions were 0.2 eV too low on average and up to 0.7 (37 faces of 16 crystals), and five elements' mean surface energies within 21% of measurement; compounds' are untested."}, "notes": ["The surface stress is rough: in our test on one face of a metal, it went from 0.8 to 1.9 N/m with the mesh and the thickness.", "The cut breaks 41.3 Ag–Ag (2.91 Å) bonds per nm², for the two new faces together.", "The slab is bare and stoichiometric. A learned potential (PET-OMat) chose its cut and starting positions, from which r²SCAN relaxed it. A reconstruction may have been missed, and no other thickness was tried."], "structure": {"cell": {"a": 2.898, "c": 4.764}, "sites": [["Ag", "2c", "1/3", "2/3", 0.25]], "relaxed_in": "r²SCAN", "starting_structure": "a measured one from the Crystallography Open Database", "slab": {"atoms": 6, "thickness_A": 14.3, "surface_cell": {"a": 2.9, "b": 2.9, "gamma": 120.0}}}, "values": {"surface_energy_J_per_m2": 0.92, "work_function_eV": 4.37, "tensile_surface_stress_averaged_over_directions_N_per_m": 0.9, "outer_atoms_move_out_from_slab_middle_A": {"Ag": -0.03}}, "measured": ["Measured on Ag (Fm-3m): mean surface energy 1.14 J/m² (crystal-vapor).", "Measured on Ag (Fm-3m): mean surface energy 1.14 J/m² (crystal-vapour).", "Measured on Ag (fcc, Fm-3m): work function 4.26 eV.", "Measured on Ag (phase not stated): work function 4.3 eV (vacuum work function).", "Measured on Ag (Fm-3m): work function 4.26 eV (flagged relatively uncertain, photoemission)."], "ground_state": {"method": "r²SCAN", "program": "dft", "energy_above_hull_meV_per_atom": 4, "magnetic_order": "none"}, "notes_on_the_results": {"notes": ["The remaining notes are on the crystal's structure and ground state.", "r²SCAN puts another form of this element lower, and its energy above the hull is measured from that."]}, "run_times": {"this_property": ["The learned potential PET-OMat, first guess at the structure, which DFT may not use (2 atoms): 12 s on 4 vCPUs (AMD EPYC).", "The learned potential PET-OMat, screening and relaxations of candidate slabs, 3 runs (at most 112 atoms): from 20 s (1 face) to 52 s (12 faces) on 16 vCPUs (AMD EPYC), summing to 95 s.", "r²SCAN relaxation in a fixed cell (6 atoms, 169 k-points, cell with vacuum, 5 steps): 8 s on 4 vCPUs (AMD EPYC).", "r²SCAN relaxation in a fixed cell, 2 runs (cell with vacuum, 3 steps): 10 s (12 atoms, 104 k-points) and 13 s (14 atoms, 91 k-points) on 16 vCPUs (AMD EPYC).", "r²SCAN single point, 4 runs: from 6 s (2 atoms, 5,054 k-points) to 26 s (2 atoms, 5,700 k-points) on 4 vCPUs (AMD EPYC), summing to 59 s.", "r²SCAN single point, 2 runs (cell with vacuum): 15 s (12 atoms, 228 k-points) and 21 s (14 atoms, 190 k-points) on 16 vCPUs (AMD EPYC).", "Together these used 46 vCPU-minutes.", "These runs were for 3 cuts of its faces together."]}}